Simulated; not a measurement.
{"formula": "BaLaPd2Ga2", "space_group": "P-3m1", "property": "orbital make-up of the electronic states", "method": {"name": "r²SCAN, with Löwdin's projections of the states", "program": "our DFT code", "known_error": "In our tests on 61 crystals, our DFT code and VASP agreed within 0.05 eV on a centre and 1 point on a share nine times in ten, but another choice of orbitals often changes a share by 10 to 60% of itself, and typically moves a centre by 0.1 eV, or by 0.3 for an early metal's d and 0.7 for a metal's p."}, "notes": ["Our DFT code projects the states on free atoms' orbitals, made orthogonal by Löwdin's method, and our own script averages over energy, so counts and shares are approximate.", "A shell's centre is the mean energy of the middle 80% of its filled states, over all its element's atoms, and its marks are the means around their 10% and 90% points. Its count includes its share of the bonds, so a formally empty shell has one too.", "Energies are from the Fermi level, and states are counted down to −12 eV, or −17 for Ba 5p, La 5d, Ga 4s and Ga 4p. A shell may have gaps between its marks, so its centre is a mean and needn't be a level. Weight in a distant band can pull a mark far out, and the centre too.", "Densities of states are of both spins, and are converged to about 5%, except beside narrow peaks and in dips. Those at the Fermi level are averaged over about 0.1 eV, so beside a steep edge they take in its tail.", "The rest of the states lies in shells that aren't named, such as most elements' outer s, or in no orbital, as between the atoms. Most metals' empty p shells aren't projected on, so their neighbours' counts and shares take in part of that weight.", "The empty d shell of Ba is projected on for the shares, and not for the counts.", "The d shells of Ba and La are wide enough to take in part of the neighbours' states, so their weight in the filled states and at the Fermi level can be too high.", "The f shell of La is empty in the free atom, so its count is mixed in from other states, and its weight in the filled states and at the Fermi level depends much on the projection.", "These states are calculated without spin–orbit coupling, which would split Ba 5p."], "structure": {"cell": {"a": 4.481, "c": 8.637}, "sites": [["Ba", "1a", 0, 0, 0], ["La", "1b", 0, 0, 0.5], ["Pd", "2d", "1/3", "2/3", 0.2842], ["Ga", "2d", "1/3", "2/3", 0.7246]], "relaxed_in": "r²SCAN", "starting_structure": "a calculated one from the Alexandria database"}, "values": {"filled_shells": {"Ba 5p": {"electrons_per_atom": 5.9, "centre_eV": -13.82, "lower_mark_eV": -14.0, "upper_mark_eV": -13.5}, "La 5d": {"electrons_per_atom": 2.1, "centre_eV": -2.48, "lower_mark_eV": -6.3, "upper_mark_eV": -0.3}, "La 4f": {"electrons_per_atom": 0.2, "centre_eV": -1.93, "lower_mark_eV": -4.3, "upper_mark_eV": -0.2}, "Pd 4d": {"electrons_per_atom": 9.3, "centre_eV": -3.21, "lower_mark_eV": -3.9, "upper_mark_eV": -2.4}, "Ga 4s": {"electrons_per_atom": 1.4, "centre_eV": -6.24, "lower_mark_eV": -7.1, "upper_mark_eV": -2.0}, "Ga 4p": {"electrons_per_atom": 2.2, "centre_eV": -2.0, "lower_mark_eV": -4.1, "upper_mark_eV": -0.2}}, "states_at_the_fermi_level_per_eV_per_atom": 0.64, "mean_states_per_eV_per_atom_in_ranges_from_the_fermi_level": {"−1.5 to 0 eV": 0.48, "−0.3 to 0 eV": 0.64, "0 to 0.3 eV": 0.96, "0 to 1.5 eV": 0.8}, "shares_at_the_fermi_level_percent": {"Ga 4p": 44, "La 5d": 19, "Ba 5d": 13, "Pd 4d": 11, "La 4f": 3, "Ga 4s": 2, "the rest": 7}, "states_at_the_fermi_level_per_eV_per_atom_of_its_element": {"Ba 5d": 0.5, "La 5d": 0.75, "La 4f": 0.1, "Pd 4d": 0.22, "Ga 4s": 0.038, "Ga 4p": 0.85}}, "ground_state": {"method": "r²SCAN", "program": "our DFT code", "energy_above_hull_meV_per_atom": 50, "magnetic_order": "none"}, "notes_on_the_results": {"notes": ["Within 1.5 eV of the Fermi level the density of states, per eV and atom and averaged over about 0.1 eV, is highest (1.20) at +0.25 eV. It stays above half of that from −0.68 to +0.78 eV. Within 1.5 eV of the Fermi level it is lowest (0.22) at −0.90 eV."]}, "run_times": {"this_property": ["Our DFT code, r²SCAN single point with density of states, 2 runs (6 atoms, 324 k-points, 2,312-point k-mesh for the density of states): 14 s each on 16 vCPUs (AMD EPYC).", "Of these, the runs added for the analysis of the shells (methods run: r²SCAN) used 3.7 vCPU-minutes.", "Of these, the runs added for the analysis of the Fermi level (methods run: r²SCAN) used 3.7 vCPU-minutes.", "A calculation may also rest on runs that weren't added for it."]}}